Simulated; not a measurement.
{"film": "amorphous In–Ga oxide (In:Ga = 1:5)", "defect": "one added H", "method": "Plane-wave PAW DFT in VASP 6.6.1, with the potentials In_d, Ga_d_GW, Zn, O and H, at 450 eV, in a periodic amorphous cell of about 72 metal atoms, made self-consistent at the one k-point (¼, ¼, ¼). Each run begins with a rough one in PBEsol, which in a charged cell gives a BRMIX warning, as it starts from neutral atoms. Every run is a single point at a structure that r²SCAN relaxed in our DFT code, in a cell that a learned potential had quenched. A defect's structure is a minimum from a search about one site. It needn't be the lowest there, nor its charge the stable one. The cell has one defect for about 100 O, and a uniform background cancels any charge. Its O are matched to the perfect film's by the least movement, which also names any vacant site, and a distance from the defect is from the nearest of that site and its H. r²SCAN and LAK are meta-GGAs, and HSE06 is a screened hybrid. A shift is a core electron's binding energy, as XPS sees it, less its element's mean in the perfect cell. An initial-state shift has no hole, and is that of the depth of r²SCAN's 1s level, for the metals too. A shift with the hole comes from the cost in total energy of taking an electron from one atom's O 1s, In 3d, Ga 2p or Zn 2p shell and out of the cell, while the valence electrons relax, without spin, and the atoms and the other core electrons are held. That cost less the 1s level's depth is set against its mean over eight O, or two atoms of that metal, drawn at random from the perfect cell, and the difference is added to the initial-state shift. A defect's cell is aligned with the perfect one on the levels of the half of the atoms that lie furthest from the defect. The atoms described are any hydroxyl's O, the nearest metal to any H on metal and, where electrons are trapped, the nearby metal or pair of metals whose spheres gain most s electrons in r²SCAN. Beside an H, those must also match the metals that hold the electrons in our DFT code. If that leaves no O or no metal, the most changed one is added, which is that within 4 Å whose 1s level the defect moves most, up or down. In, Ga and Zn count as bonded to O within 2.65, 2.35 and 2.5 Å, and to H within 2.45, 2.2 and 2.25, and H to O within 1.3.", "film's_making": "The film is modelled by 8 cubic, periodic and stoichiometric cells of 180 atoms, with no surface and no hydrogen of their own. A learned potential cooled each from a melt, at 10 K/ps from 1,900 to 700 K, at no pressure. r²SCAN relaxed the cells to zero pressure, though a cube keeps a shear stress of about 1 GPa, and aged them: it put a vacancy (neutral, and +2) or a proton at each O, or a hydride beside each metal atom, relaxed, undid that and relaxed again, and kept any form that was over 0.04 eV lower with no O–O or metal–metal bond. A wider search can still find lower ones. A sputtered or ALD film isn't made so, and its structure may differ.", "known_errors": "An initial-state shift can have the wrong sign beside a defect: in our first 450 or so defects, r²SCAN's hole added 0.4 to 1.0 eV at a hydroxyl, and took 0.3 to 1.0 eV from a metal with trapped electrons, 0.2 ± 0.1 from a hydride's metal and 0.1 ± 0.2 from an O beside a vacancy. Beside a charged defect that was alone, with no free carriers, the shifts would be roughly 0.2 eV higher for each positive charge and lower for each negative one, which can be 100% of them, and that isn't added. The few drawn atoms leave the zero of the shifts with a hole unsure by about 0.04 eV, or 8% of a shift of 0.5 eV. In five defects' cells, a cutoff of 600 eV or four k-points moved r²SCAN's shifts by at most 0.01 eV, or 2% of their mean size. Between gases, such shifts were within about 5% of those of PySCF with all electrons, though each metal had only two or three gases. No larger cell was tried, and no second code has repeated a film.", "lab_check": "Against hydroxyls' measured O 1s shifts in eight crystalline hydroxides and oxyhydroxides, r²SCAN's were 14% (0.16 eV) off on average, mostly too small, which passes our bar of 25%. LAK's and HSE06's were 12% off. In amorphous InGaZnO₄, ZnGa₂O₄ and ZnAl₂O₄, seven separations of O 1s from a metal's line, less the same in that metal's own oxide, were 92% (0.23 eV) off in r²SCAN, which misses that bar, though the sources themselves scatter by 0.1 to 0.3 eV. The shifts of metal–metal bonds in GaSe and InSe had the right sign and were 33% too small, but are too few for a test. No shift at a vacancy or a hydride was checked.", "series": "XPS shifts: added H atoms in amorphous In–Ga oxide (In:Ga = 1:5)", "cell": {"name": "cell 8, site 131", "atoms_with_no_defect": "In12 Ga60 O108", "side_Å": 12.98, "film's_density_g/cm³": 5.5}, "charge": "−1", "hydrogen_is": "a hydroxyl", "atoms_within_4_Å_of_the_defect_or_described_below,_by_their_numbers_in_this_cell,_xyz_in_Å": "H 180: 0.00 0.00 0.00; O 98: -0.99 -0.11 0.15; O 131: 1.49 -0.12 -0.37; Ga 37: -1.49 0.54 1.87; Ga 68: -1.58 -1.34 -1.36; Ga 55: 1.29 -0.04 -2.24; Ga 42: 1.88 -1.75 0.56; O 100: -0.07 -1.41 -2.44; O 85: 0.17 1.49 -2.40; Ga 48: 2.52 1.41 0.01; In 10: -0.41 -2.70 1.45; O 96: 1.30 2.81 0.04; O 72: -2.50 0.18 -2.03; In 9: -2.52 1.90 -0.95; O 137: -1.74 -2.81 -0.28; O 129: -0.49 1.75 2.78; O 150: -2.59 1.83 1.10; O 94: -1.66 -1.08 2.76; Ga 40: 0.53 3.16 -1.62; O 171: 2.96 1.34 1.74; O 146: 2.99 1.43 -1.74; O 117: 2.33 -2.87 -0.96; O 106: -1.19 3.51 -0.93", "about_this_form": ["Its H is bonded as at charge +1, and metals nearby trap the two further electrons. Except in Ga-rich films with no In, such forms nearly always lie over their site's form at +1 in HSE06, even with the Fermi level at the conduction edge.", "The film doesn't go back once this defect is undone, so its changes include a lasting rearrangement."], "atoms": [{"line": "O 1s of atom 98", "is": "a hydroxyl's O", "neighbours_(and_how_many_O_each_metal_has)": "Ga at 1.91 Å (4 O), Ga at 2.03 Å (5 O); H at 1.005 Å", "from_the_defect_Å": 1.0, "in_the_perfect_film": "Ga at 1.84 Å (4 O), Ga at 1.90 Å (5 O), In at 2.15 Å (5 O)", "moved_from_there_Å": 0.69, "initial-state_shift_in_r²SCAN_eV": 0.77, "of_which_the_change_from_the_perfect_film_eV": 0.82, "shift_with_the_hole_eV": {"r²SCAN": 1.19, "LAK": 1.3, "HSE06": 1.2}}, {"line": "Ga 2p of atom 42", "is": "a metal with a share of the trapped electrons", "neighbours": "O at 1.88, 1.91 and 1.93 Å; nearest metal In at 2.63 Å", "from_the_defect_Å": 2.63, "in_the_perfect_film": "O at 1.81, 1.83, 1.83 and 1.88 Å; nearest metal Ga at 2.79 Å", "moved_from_there_Å": 0.27, "s_electrons_gained_in_r²SCAN": 0.14, "initial-state_shift_in_r²SCAN_eV": 0.08, "of_which_the_change_from_the_perfect_film_eV": -0.01, "shift_with_the_hole_eV": {"r²SCAN": -0.41, "LAK": -0.45, "HSE06": -0.43}}, {"line": "In 3d of atom 10", "is": "a metal with a share of the trapped electrons", "neighbours": "O at 2.11, 2.13, 2.18, 2.42 and 2.43 Å; nearest metal Ga at 2.63 Å", "from_the_defect_Å": 3.1, "in_the_perfect_film": "O at 2.05, 2.12, 2.13, 2.15 and 2.21 Å; nearest metal Ga at 3.06 Å", "moved_from_there_Å": 0.48, "s_electrons_gained_in_r²SCAN": 0.07, "initial-state_shift_in_r²SCAN_eV": -0.11, "of_which_the_change_from_the_perfect_film_eV": -0.3, "shift_with_the_hole_eV": {"r²SCAN": -0.48, "LAK": -0.51, "HSE06": -0.54}}], "other_atoms_within_4_Å": {"columns": "the atom (and its neighbours), its distance from the defect in Å, its initial-state shift in r²SCAN, and the change in that from the perfect film, in eV", "rows": ["O 131 (Ga3) 1.54 0.50 0.16", "Ga 37 (4 O) 2.46 0.33 0.08", "Ga 68 (5 O) 2.48 0.17 -0.04", "Ga 55 (5 O, was 4 O) 2.58 0.40 0.04", "O 100 (Ga3) 2.82 0.06 -0.10", "O 85 (InGa2) 2.83 0.35 -0.09", "Ga 48 (4 O) 2.89 0.15 0.12", "O 96 (Ga3) 3.10 0.39 0.02", "O 72 (InGa2) 3.22 0.40 0.03", "In 9 (4 O) 3.30 0.31 -0.04", "O 137 (InGa2) 3.31 -0.18 -0.50", "O 129 (In2Ga) 3.32 -0.30 -0.02", "O 150 (InGa2) 3.36 0.24 -0.14", "O 94 (In2Ga2) 3.39 0.54 -0.10", "Ga 40 (4 O) 3.59 0.10 0.01", "O 171 (InGa2) 3.69 -0.04 -0.03", "O 146 (Ga3, was Ga2) 3.75 -0.08 0.11", "O 117 (Ga3) 3.82 0.29 -0.22", "O 106 (InGa2) 3.82 0.20 -0.01"]}, "initial-state_shifts_in_r²SCAN_of_the_cell's_107_O_other_than_a_hydroxyl's": {"mean_change_from_the_perfect_film_of_the_13_within_4_Å_eV": -0.07, "greatest_eV": {"here": 0.83, "at_the_same_sites_in_the_perfect_film": 0.89}, "number_over_+0.8_eV": {"here": 1, "at_the_same_sites_in_the_perfect_film": 1}}, "rough_addition_to_the_shifts_beside_the_defect_if_it_were_alone,_with_no_background_or_free_carriers,_as_a_point_charge_in_the_film's_calculated_static_permittivity_eV": -0.22, "mean_seconds_for_one_hole_on_16_vCPUs,_with_the_last_two_starting_from_r²SCAN's_orbitals": {"the start in PBEsol": 284, "r²SCAN": 429, "LAK": 539, "HSE06": 2929}, "run_times": ["r²SCAN ground state, with core levels and field gradients, in VASP, 2 runs (180 to 181 atoms): 701 to 735 s each on 16 vCPUs (AMD EPYC, Intel Xeon).", "single points with a core hole in r²SCAN, then LAK, then HSE06, in VASP, 3 runs (181 atoms): 3,867 to 4,761 s each on 16 vCPUs (AMD EPYC, Intel Xeon).", "LAK ground state, with core levels and field gradients, in VASP (181 atoms): 834 s on 16 vCPUs (Intel Xeon).", "HSE06 ground state, with core levels and field gradients, in VASP (181 atoms): 4,843 s on 16 vCPUs (Intel Xeon)."]}